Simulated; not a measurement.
{"formula": "Mn3O4", "space_group": "I4_1/amd", "property": "the electronic and static permittivities, Born charges and optical vibrations at Γ", "method": {"name": "the dielectric response, starting from the crystal as relaxed in r²SCANh", "program": "our DFT code", "run_in": "r²SCAN, with HSE06's ε∞", "as_run": ["A magnet's response isn't set up here in r²SCANh, so the crystal was relaxed again in r²SCAN. Its cell is then 0.1% smaller, and its gap on the k-mesh is 1.22 eV."], "in_general": "Perturbation theory gives the electronic permittivity and, except in most magnets, the Born charges. Where it can't take the ground state's functional, another stands in. Harmonic vibrations give the ions' part. Against measurements, r²SCAN's electronic permittivity was typically 5% off (HSE06's 2%), at worst 31% high or 66% low, and the top frequency 3%. Across 120 crystals, r²SCAN's static permittivity was typically 4% off below 20, and 21% above. Our DFT code gives the electrons' response and force constants. A repeat uses VASP. Our own scripts take slopes where runs give only forces or Berry phases, impose symmetry and sum rules, find the modes, and apply Gonze and Lee's formulas.", "caveats": ["Our DFT code calculated the vibrations at Γ and the Born charges in r²SCAN, from the forces and the Berry phases with atoms moved, for the relaxed crystal, in its magnetic order and averaged over that order's domains. Perturbation theory here doesn't take that functional with spin, so the electronic permittivity is HSE06's, on the same structure. In our tests HSE06's electronic permittivity was 5% below the measured one in MnO, and 7 to 25% below PBEsol+U's in four oxides."]}, "notes": ["Our DFT code calculated the vibrations at Γ and the Born charges in r²SCAN, from the forces and the Berry phases with atoms moved, for the relaxed crystal, in its magnetic order and averaged over that order's domains. Perturbation theory here doesn't take that functional with spin, so the electronic permittivity is HSE06's, on the same structure. In our tests HSE06's electronic permittivity was 5% below the measured one in MnO, and 7 to 25% below PBEsol+U's in four oxides."], "values": {"electronic_permittivity": "4.74 (in HSE06, on the structure from r²SCAN)", "static_permittivity": 11.3, "refractive_index": "2.177 (in HSE06, on the structure from r²SCAN)", "birefringence": "0.29 (in HSE06, on the structure from r²SCAN)", "lowest_optical_vibration_at_Γ_in_cm⁻¹": "120 (in r²SCAN)", "highest_vibration_at_Γ_without_the_longitudinal_shift_in_cm⁻¹": "629 (in r²SCAN)", "highest_vibration_at_Γ_with_the_longitudinal_shift_in_cm⁻¹": 708}, "structure": {"origin_choice": 2, "cell": {"a": 5.743, "c": 9.44}, "sites": [["Mn", "4a", 0, 0.75, 0.125], ["Mn", "8d", 0, 0, 0.5], ["O", "16h", 0, 0.0281, 0.2576]], "relaxed_in": "r²SCANh", "starting_structure": "a measured one from the Crystallography Open Database"}, "notes_on_the_results": {"notes": ["A magnet's response isn't set up here in r²SCANh, so the crystal was relaxed again in r²SCAN. Its cell is then 0.1% smaller, and its gap on the k-mesh is 1.22 eV.", "Electronic permittivity ε∞, with the ions held: 5.15 in the plane of a and b and 3.92 along c, with a mean of 4.74. Well below the gap and above the vibrations, the mean gives a refractive index of 2.177, and the birefringence is 0.290, with the lower index for a field along c.", "Born charges in e, as means over directions: Mn1 +2.27, Mn2 +3.06 (principal values +2.20, +2.21 and +4.76), O −2.10 (principal values −2.58, −2.09 and −1.62).", "Static permittivity, with the ions free and the cell held: 11.2 in the plane of a and b and 11.7 along c, with a mean of 11.3. Of the 6.59 that the ions add to the mean, 2.54 comes from the vibration at 480 cm⁻¹ (kinetic energy 67% O and 33% Mn), 2.07 from that at 276 cm⁻¹ (71% O and 29% Mn) and 0.54 from that at 232 cm⁻¹ (51% O and 49% Mn). The lowest vibration that adds 0.1 or more is at 120 cm⁻¹ (82% Mn and 18% O), and adds 0.11. The polar vibrations' mean frequency, weighted by what each adds and taken over inverse squares, is 298 cm⁻¹.", "Optical vibrations at Γ, without the longitudinal shift, run from 120 to 629 cm⁻¹, and number 39. The lowest one's kinetic energy is 82% Mn and 18% O, and the highest one's 100% O. With the field that a long polar wave brings, the highest frequency in any direction is 708 cm⁻¹, and that vibration's kinetic energy is 70% O and 30% Mn.", "For comparison, the crystal was relaxed again and calculated wholly in PBEsol, with a U of 3.9 eV on Mn. Its volume there is 2.0% larger. That gives a mean electronic permittivity of 5.70 and a static one of 11.7, with the lowest vibration at 121 cm⁻¹."]}, "run_times": {"this_calculation": ["Our DFT code, r²SCAN single point (14 atoms, 4×4×4 k-mesh, spin-polarised): 24 s on 4 vCPUs (AMD EPYC).", "Our DFT code, r²SCAN single point (14 atoms, 245 k-points, spin-polarised): 41 s on 16 vCPUs (Intel Xeon).", "Our DFT code, r²SCAN relaxation (14 atoms, 4×4×4 k-mesh, spin-polarised, 7 steps): 57 s on 16 vCPUs (Intel Xeon).", "Our DFT code, r²SCAN single point with band energies, 3 runs (14 atoms, 245 k-points, spin-polarised): from 31 s (bands at 137 k-points) to 65 s (bands at 55 k-points) on 16 vCPUs, summing to 2.5 min.", "Our DFT code, r²SCAN finite-difference Γ-point phonons with their ground state (14 atoms, 144 k-points, spin-polarised): 12 min on 16 vCPUs (Intel Xeon).", "Our DFT code, r²SCAN single point with Berry-phase polarisation, 22 runs (14 atoms, 7×7×7 k-mesh, spin-polarised): 80 s to 3.6 min each on 16 vCPUs, summing to 55 min.", "Our DFT code, HSE06 single point (14 atoms, 4×4×4 k-mesh, spin-polarised): 2.0 min on 16 vCPUs (AMD EPYC).", "Our DFT code, HSE06 DFPT permittivity and Born charges with their ground state (14 atoms, 4×4×4 k-mesh, 4×4×4 k-mesh for the field's response in a reduced basis, 3×3×3 k-mesh for the exact exchange in that response, spin-polarised): 48 min on 32 vCPUs (AMD EPYC).", "Our DFT code, PBEsol+U single point, 4 runs (14 atoms, spin-polarised): from 7 s (32 k-points, light settings) to 16 s (4×4×4 k-mesh) on 4 vCPUs (AMD EPYC), summing to 46 s.", "Our DFT code, PBEsol+U single point (14 atoms, 245 k-points, spin-polarised): 32 s on 16 vCPUs (Intel Xeon).", "Our DFT code, PBEsol+U search for the lowest filling of the orbitals, 2 runs (14 atoms, 16 k-points, spin-polarised, light settings): 5 s each on 4 vCPUs (AMD EPYC).", "Our DFT code, PBEsol+U relaxation (14 atoms, 4×4×4 k-mesh, spin-polarised, 6 steps): 29 s on 16 vCPUs (AMD EPYC).", "Our DFT code, PBEsol+U single point with band energies, 3 runs (14 atoms, 245 k-points, spin-polarised): from 22 s (bands at 73 k-points) to 63 s (bands at 137 k-points) on 16 vCPUs, summing to 2.2 min.", "Our DFT code, PBEsol+U DFPT Γ-point phonons, permittivity and Born charges with their ground state (14 atoms, 144 k-points, 288-point k-mesh for the field's response in a reduced basis, spin-polarised): 35 min on 16 vCPUs (Intel Xeon).", "Together these used 55 vCPU-hours."]}}